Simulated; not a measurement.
{"material": "P4/mmm CoPt(101) on P6₃/mmc VP(10-10)", "family": "joints between two conductors", "design": {"substrate": "VP", "film": "CoPt", "fit": 1}, "method": "One abrupt interface between two stoichiometric slabs in vacuum, at 0 K, with the film strained to the substrate. Indices are on the axes of each space group's standard setting. Each crystal was relaxed beforehand in r²SCAN+rVV10 in VASP. The learned potential PET-MAD ranked its faces and endings, and with D3 chose the arrangement, and but for magnetic metals and some other magnets set the film's thinning and inner displacements and each slab's far face, which DFT holds as they are. r²SCAN+rVV10 in our DFT code (PAW, 480 eV, dipole correction) relaxed up to 6 Å on each side of the interface, and the same atoms of each slab alone, for up to three pairs of endings. The values are those of the pair with the highest work of separation less the cost of its two cuts, which is the potential's less what the bare slabs gain in DFT.", "check_against_measurements": {"summary": "The works were compared with published values for 30 pairs. The 6 pairs of solid elements, whose values rest on estimated surface energies, were 0.27 J/m² off (root mean square), but the 24 of a metal on a carbide, nitride or boride, mostly measured as liquid drops and then raised by 28% (the median by which the solid metals' calculated surface energies exceed their liquids' measured surface tensions), were 1.3 J/m² too high on average, and their differences hardly beat predicting none (1.15 against 1.26 J/m²). The work functions of 41 faces, nearly all of elements, were 0.31 eV off, and 0.11 eV too low on average. Works between other compounds, and the distance, are unchecked. About a fifth of the library was added after this comparison: most of its magnets, ordered alloys and semimetals, every crystal of over 24 atoms, and those with Pr, Nd or a noble gas.", "properties": {"work of separation": {"bar": "missed, with an error in a change of 1.18 J/m², against a bar of 0.45 and 1.44 for predicting no change", "least_change_taken_as_resolved": "1.45 J/m²"}, "contact potential": {"bar": "missed, with an error in a change of 0.41 eV, against a bar of 0.30 and 0.82 for predicting no change", "least_change_taken_as_resolved": "0.45 eV"}}}, "warnings": ["Nothing tests how far the two crystals would react in time, or whether this interface could be grown. Other faces, endings or oxygen contents can give very different values."], "substrate": {"formula": "VP", "space_group": "P6_3/mmc", "lattice_lengths_A": [3.137, 3.137, 6.195], "face": "(10-10)", "cells_in_the_ending": 1, "outer_planes_before_relaxing": "P, V₂ at 0.9 Å, P at 1.8 Å, P at 2.7 Å", "on_the_relaxed_bare_face": "each element's outermost atom lies at a depth of 0.0 Å for P and 1.0 Å for V", "bare_work_function_eV": 4.9}, "film": {"formula": "CoPt", "space_group": "P4/mmm", "lattice_lengths_A": [2.672, 2.672, 3.711], "face": "(101)", "cells_in_the_ending": 1, "outer_planes_before_relaxing": "CoPt, CoPt at 2.2 Å", "on_the_relaxed_bare_face": "each element's outermost atom lies at a depth of 0.0 Å for Pt and 0.1 Å for Co", "note": "The lattice lengths are the unstrained crystal's, and the bare levels the strained film's.", "bare_work_function_eV": 5.23}, "fit": "5 cells of CoPt(101) on 3 of VP(10-10), with [1-2-1] along [1-21-3], in 58.3 Å² and 120 atoms; the film is strained by +0.2% and −4.7% in the plane and +2.5% along its normal", "values": {"work_of_separation_J_per_m2": 3.47, "shortest_distance_across_A": 2.17, "contact_potential_eV": 0.32}, "standard_errors": {}, "definitions": {"work_of_separation_J_per_m2": "The energy to part the interface into two relaxed slabs, with the film still strained.", "shortest_distance_across_A": "The shortest distance between an atom of the substrate and one of the film.", "contact_potential_eV": "The film's work function less the substrate's, on the bare faces that join."}, "search": ["the learned potential PET-MAD, with D3's dispersion, relaxed 32 placings, and has a work of separation of 3.86 J/m² for this one", "VP ends, before relaxing and in one cell of its face, in P, V₂ at 0.9 Å, P at 1.8 Å, P at 2.7 Å", "CoPt ends, before relaxing and in one cell of its face, in CoPt, CoPt at 2.2 Å", "CoPt's (101) is (111) on the fcc-like axes that are often used for it", "the potential has no spin, and was given Ni in place of Co", "in the search, ferromagnetic CoPt kept its bulk's structure throughout"], "other_endings": [], "bonding": "shortest distance across 2.17 Å (Co–P, the film's atom first); contacts within 1.17 times their covalent radii and 0.7 Å of both atoms' shortest: Co–P 6.9 per nm² at 2.17–2.50 Å, Pt–P 6.9 per nm² at 2.27–2.36 Å, Pt–V 12.0 per nm² at 2.60–3.20 Å, Co–V 12.0 per nm² at 2.79–3.07 Å", "structure": {"cell_A": [[3.137, 6.195, 0.0], [-6.275, 6.195, 0.0], [0.0, 0.0, 38.4]], "symbols": "P V V P P V V P P V V P P V V P P V V P P V V P P V V P P V V P P V V P P V V P P V V P P V V P P V V P P V V P P V V P Co Pt Co Pt Co Pt Co Pt Co Pt Co Pt Co Pt Co Pt Co Pt Co Pt Co Pt Co Pt Co Pt Co Pt Co Pt Co Pt Co Pt Co Pt Co Pt Co Pt Co Pt Co Pt Co Pt Co Pt Co Pt Co Pt Co Pt Co Pt Co Pt Co Pt", "substrate_atoms": 60, "positions_from_the_learned_potential_A": [[-1.57, 7.74, 6.55], [-3.14, 6.3, 7.62], [-3.14, 9.19, 7.62], [-1.57, 10.84, 8.3], [-3.14, 7.74, 9.38], [-1.57, 6.17, 10.21], [-1.57, 9.31, 10.21], [-3.14, 4.65, 11.12], [-1.57, 7.74, 12.01], [-3.14, 6.2, 12.92], [-3.14, 9.29, 12.92], [-1.57, 10.84, 13.82], [-3.13, 7.75, 14.72], [-1.57, 6.2, 15.62], [-1.56, 9.3, 15.61], [-3.14, 4.65, 16.53], [-1.55, 7.77, 17.42], [-3.11, 6.27, 18.28], [-3.12, 9.29, 18.3], [-4.66, 4.74, 19.04], [-4.71, 7.74, 6.55], [-0.0, 0.1, 7.62], [-0.0, 2.99, 7.62], [1.57, 4.65, 8.3], [0.0, 1.55, 9.38], [-4.71, 6.17, 10.21], [1.57, 3.12, 10.21], [-3.14, 10.84, 11.12], [-4.71, 7.74, 12.01], [-6.27, 6.2, 12.92], [0.0, 3.1, 12.92], [1.57, 4.65, 13.82], [-0.0, 1.55, 14.72], [-4.7, 6.2, 15.61], [-4.71, 9.29, 15.61], [-3.13, 10.84, 16.51], [-4.71, 7.74, 17.43], [3.12, 6.2, 18.3], [-0.03, 3.03, 18.26], [1.52, 4.56, 19.03], [1.57, 7.74, 6.55], [-0.0, 6.3, 7.62], [-0.0, 9.19, 7.62], [-1.57, 4.65, 8.3], [0.0, 7.74, 9.38], [1.57, 6.17, 10.21], [-1.57, 3.12, 10.21], [-0.0, 4.65, 11.12], [-1.57, 1.55, 12.01], [0.0, 6.2, 12.92], [-3.14, 3.1, 12.92], [-1.57, 4.65, 13.82], [0.0, 7.75, 14.72], [1.56, 6.19, 15.61], [-1.57, 3.1, 15.62], [0.01, 4.65, 16.53], [1.56, 7.72, 17.41], [0.02, 6.23, 18.33], [-0.01, 9.27, 18.32], [-1.56, 4.64, 18.87], [-1.32, 7.34, 31.85], [-3.2, 5.49, 31.85], [-2.82, 6.92, 29.63], [-0.31, 6.3, 29.63], [-4.32, 6.5, 27.4], [-1.81, 5.88, 27.4], [-1.43, 7.31, 25.18], [-3.31, 5.46, 25.18], [-2.93, 6.89, 22.96], [-0.42, 6.27, 22.96], [-0.04, 7.71, 20.74], [-1.92, 5.85, 20.74], [-0.7, 4.87, 31.85], [-2.58, 3.01, 31.85], [-2.19, 4.44, 29.63], [0.32, 3.82, 29.63], [-3.69, 4.02, 27.4], [-1.18, 3.4, 27.4], [-0.8, 4.84, 25.18], [-2.68, 2.98, 25.18], [-2.3, 4.41, 22.96], [0.21, 3.79, 22.96], [0.59, 5.23, 20.74], [-1.29, 3.37, 20.74], [-0.07, 2.39, 31.85], [1.19, 6.72, 31.85], [-1.57, 1.96, 29.63], [-5.33, 7.54, 29.63], [0.07, 7.74, 27.4], [-0.56, 0.92, 27.4], [-0.17, 2.36, 25.18], [1.08, 6.69, 25.18], [-1.67, 1.93, 22.96], [-5.44, 7.51, 22.96], [1.22, 2.75, 20.74], [-0.66, 0.89, 20.74], [-5.71, 6.1, 31.85], [1.81, 4.25, 31.85], [2.2, 5.68, 29.63], [-4.7, 5.06, 29.63], [0.7, 5.26, 27.4], [-3.07, 10.83, 27.4], [-5.82, 6.07, 25.18], [1.71, 4.22, 25.18], [2.09, 5.65, 22.96], [-4.81, 5.03, 22.96], [-4.43, 6.47, 20.74], [-3.17, 10.8, 20.74], [-1.95, 9.82, 31.85], [-3.83, 7.96, 31.85], [-3.45, 9.4, 29.63], [-0.94, 8.78, 29.63], [1.33, 2.78, 27.4], [-2.44, 8.36, 27.4], [-2.06, 9.79, 25.18], [-3.94, 7.93, 25.18], [-3.56, 9.37, 22.96], [-1.05, 8.75, 22.96], [-3.8, 3.99, 20.74], [-2.54, 8.33, 20.74]], "relaxed_positions_A": [[-1.57, 7.74, 6.55], [-3.14, 6.3, 7.62], [-3.14, 9.19, 7.62], [-1.57, 10.84, 8.3], [-3.14, 7.74, 9.38], [-1.57, 6.17, 10.21], [-1.57, 9.31, 10.21], [-3.14, 4.65, 11.12], [-1.57, 7.74, 12.01], [-3.14, 6.2, 12.92], [-3.14, 9.29, 12.92], [-1.57, 10.84, 13.82], [-3.13, 7.74, 14.73], [-1.57, 6.2, 15.64], [-1.56, 9.29, 15.64], [-3.13, 4.64, 16.54], [-1.55, 7.76, 17.47], [-3.11, 6.22, 18.3], [-3.13, 9.3, 18.35], [-4.61, 4.67, 19.16], [-4.71, 7.74, 6.55], [-0.0, 0.1, 7.62], [-0.0, 2.99, 7.62], [1.57, 4.65, 8.3], [0.0, 1.55, 9.38], [-4.71, 6.17, 10.21], [1.57, 3.12, 10.21], [-3.14, 10.84, 11.12], [-4.71, 7.74, 12.01], [-6.27, 6.2, 12.92], [0.0, 3.1, 12.92], [1.57, 4.65, 13.82], [0.01, 1.55, 14.73], [-4.69, 6.2, 15.64], [-4.7, 9.29, 15.64], [-3.13, 10.84, 16.54], [-4.69, 7.74, 17.46], [3.17, 6.17, 18.36], [0.01, 3.08, 18.28], [1.52, 4.61, 19.13], [1.57, 7.74, 6.55], [-0.0, 6.3, 7.62], [-0.0, 9.19, 7.62], [-1.57, 4.65, 8.3], [0.0, 7.74, 9.38], [1.57, 6.17, 10.21], [-1.57, 3.12, 10.21], [-0.0, 4.65, 11.12], [-1.57, 1.55, 12.01], [0.0, 6.2, 12.92], [-3.14, 3.1, 12.92], [-1.57, 4.65, 13.82], [0.01, 7.74, 14.73], [1.58, 6.2, 15.64], [-1.56, 3.09, 15.64], [0.02, 4.65, 16.53], [1.59, 7.71, 17.46], [0.03, 6.21, 18.35], [0.02, 9.27, 18.35], [-1.55, 4.63, 18.98], [-1.46, 7.38, 31.86], [-3.34, 5.52, 31.86], [-2.96, 6.96, 29.64], [-0.45, 6.34, 29.64], [-4.46, 6.54, 27.41], [-1.95, 5.92, 27.41], [-1.48, 7.35, 25.25], [-3.36, 5.49, 25.22], [-2.96, 6.91, 23.0], [-0.45, 6.28, 23.1], [0.02, 7.7, 20.82], [-1.86, 5.88, 20.85], [-0.83, 4.9, 31.86], [-2.71, 3.05, 31.86], [-2.33, 4.48, 29.64], [0.18, 3.86, 29.64], [-3.83, 4.06, 27.41], [-1.32, 3.44, 27.41], [-0.84, 4.86, 25.25], [-2.74, 3.0, 25.22], [-2.32, 4.41, 23.04], [0.18, 3.79, 23.05], [0.64, 5.27, 21.0], [-1.26, 3.32, 20.83], [-0.2, 2.43, 31.86], [1.05, 6.76, 31.86], [-1.7, 2.0, 29.64], [-5.47, 7.58, 29.64], [-0.06, 7.78, 27.41], [-0.69, 0.96, 27.41], [-0.22, 2.38, 25.23], [1.03, 6.72, 25.23], [-1.7, 1.93, 23.04], [-5.47, 7.52, 22.95], [1.27, 2.72, 20.76], [-0.65, 0.89, 20.7], [-5.85, 6.14, 31.86], [1.68, 4.28, 31.86], [2.06, 5.72, 29.64], [-4.84, 5.1, 29.64], [0.56, 5.3, 27.41], [-3.2, 10.87, 27.41], [-5.87, 6.11, 25.22], [1.66, 4.25, 25.21], [2.08, 5.68, 23.02], [-4.83, 5.04, 23.05], [-4.38, 6.47, 20.78], [-3.14, 10.78, 20.83], [-2.08, 9.86, 31.86], [-3.97, 8.0, 31.86], [-3.58, 9.44, 29.64], [-1.07, 8.82, 29.64], [1.19, 2.82, 27.41], [-2.57, 8.39, 27.41], [-2.11, 9.82, 25.23], [-4.01, 7.96, 25.18], [-3.58, 9.36, 22.99], [-1.1, 8.74, 23.05], [-3.71, 3.92, 20.99], [-2.5, 8.29, 20.67]], "largest_force_eV_per_A": 0.049}, "run_times": ["structure search with the learned potential PET-MAD and D3 (120 atoms): 168 s on 16 vCPUs (AMD EPYC).", "r²SCAN+rVV10 relaxation of a slab in our DFT code, 3 runs (60 to 120 atoms): 96 to 3,671 s each on 16 vCPUs (Intel Xeon).", "r²SCAN+rVV10 single point of a slab in our DFT code (120 atoms): 1,165 s on 60 vCPUs (Intel Xeon).", "r²SCAN+rVV10 single point of a slab in our DFT code, 2 runs (60 atoms): 90 to 205 s each on 16 vCPUs (Intel Xeon)."]}